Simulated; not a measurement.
{"material": "amorphous Si₈₈Al₁₂ oxynitride with 69% N", "family": "silicate glasses and oxynitrides", "design": {"base": "Si", "second": "Al", "second_percent": 12, "third": null, "third_percent": 0, "fourth": null, "fourth_percent": 0, "nitrogen": 69}, "nominal_atomic_percent": {"Al": 4.91, "N": 40.75, "O": 18.31, "Si": 36.03}, "method": "One cell of this glass, which learned potentials quenched from the melt and DFT then relaxed. One cell's values scatter about the glass's. Springs kept the hot anions from pairing. So fast a quench leaves more disorder than a real glass has, and the composition may really crystallise or unmix. VASP then calculated the cells in r²SCAN+rVV10 at one k-point, without spin. A cell counts as relaxed if no force is over 0.15 eV/Å. A learned potential proposes how the ions follow a strain or a field, and directions in which it slides are pinned. That can leave one cell's modulus a fifth too high. The moduli are Voigt's averages, an upper bound. Neighbours are counted within 1.32 times the cation's usual distance to its three nearest anions, and their means are over the cations. The mean bond length averages each kind of bond's median. The formation energy is from the elements' crystals and molecules, whose runs had their own cutoff and k-meshes, with no correction. The electrons' responses are plain r²SCAN's. The spectrum is of independent electrons on a finer mesh, with the empty bands raised by HSE06's shift. Tauc's line is fitted where α is 30,000 to 200,000 per cm, and no gap is given where it ends well below the cells' lowest transitions. The index is at 633 nm, from ε∞ in a finite field, with that spectrum's dispersion.", "check_against_measurements": {"summary": "Against measurements on dense films and bulk glasses of oxides and oxynitrides, this method's mean error, and its root-mean-square error in a change, were: density 1% low and 5% (45 cases); Young's modulus 18% low and 21% (29 cases); index 1% high and 3% (34 cases); dielectric constant κ 3% low and 37% (76 cases); Tauc gap 13% low and 23% (31 cases, and 1 with no value). Over amorphous materials of all sorts, they were 1% high and 2% for 50 bond lengths, and 1% high and 13% for 53 coordination numbers. No formation energy or thermal conductivity was compared.", "properties": {"density": {"bar": "met", "least_change_taken_as_resolved": "12%"}, "Young's modulus": {"bar": "missed, with an error in a change of 21% (23% among films), against a bar of 11% and 64% for predicting no change", "least_change_taken_as_resolved": "26%"}, "refractive index": {"bar": "missed, with an error in a change of 4.1% among films, against a bar of 3.5% and 19% for predicting no change", "least_change_taken_as_resolved": "7%"}, "dielectric constant κ": {"bar": "missed, with an error in a change of 37% (45% among films), against a bar of 15% and 90% for predicting no change", "least_change_taken_as_resolved": "45%"}, "Tauc gap": {"bar": "missed, with an error in a change of 23%, against a bar of 9% and 39% for predicting no change", "least_change_taken_as_resolved": "26%"}, "mean bond length": {"bar": "missed, with an error in a change of 2.7% among films, against a bar of 2% and 22% for predicting no change", "least_change_taken_as_resolved": "4%"}, "mean coordination number": {"bar": "missed, with an error in a change of 13% (15% among films), against a bar of 10% and 69% for predicting no change", "least_change_taken_as_resolved": "17%"}}}, "atoms_in_the_cell": {"Al": 5, "N": 41, "O": 18, "Si": 36}, "density_g_per_cm3": 2.923, "youngs_modulus_gpa": 201.563, "mean_coordination": 4.0, "mean_bond_length_angstrom": 1.733, "formation_energy_ev_per_atom": -1.624, "bulk_modulus_gpa": 137.245, "shear_modulus_gpa": 80.289, "failures": [], "structure_from_the_learned_potential": {"cubic_cell_side_angstrom": 10.454, "positions_angstrom": {"Al": [[0.855, 6.308, 3.228], [0.445, 5.438, 8.509], [10.202, 6.962, 6.216], [4.158, 5.245, 4.453], [7.104, 6.962, 10.055]], "N": [[1.072, 0.473, 7.102], [5.818, 4.623, 4.999], [9.057, 9.947, 8.284], [5.158, 0.948, 0.988], [1.25, 2.316, 2.275], [2.006, 2.683, 8.633], [8.246, 7.67, 0.743], [3.731, 7.003, 8.379], [9.73, 3.88, 9.396], [2.449, 10.409, 1.117], [4.491, 8.791, 2.234], [7.91, 0.313, 0.566], [9.319, 0.499, 5.434], [7.059, 2.821, 10.128], [1.509, 5.143, 1.921], [4.398, 9.252, 9.878], [8.989, 1.427, 2.966], [6.068, 6.467, 6.91], [10.432, 8.455, 5.187], [6.441, 0.044, 3.143], [2.774, 7.292, 0.729], [3.219, 3.801, 3.672], [2.497, 8.618, 6.271], [3.481, 0.459, 7.746], [10.331, 9.216, 0.379], [0.196, 1.015, 10.036], [2.01, 5.091, 9.485], [9.95, 7.112, 2.39], [9.945, 3.29, 4.266], [4.367, 6.25, 2.886], [7.585, 2.625, 5.41], [10.092, 4.601, 6.952], [3.591, 1.113, 3.331], [9.599, 2.077, 7.752], [3.504, 5.787, 6.165], [2.142, 7.572, 3.622], [6.791, 7.586, 2.935], [7.325, 4.192, 7.614], [4.712, 4.322, 8.705], [1.154, 10.212, 3.785], [5.432, 6.818, 0.278]], "O": [[1.145, 6.685, 7.363], [7.604, 8.615, 6.304], [5.276, 9.128, 7.339], [0.323, 5.806, 4.824], [4.9, 2.152, 5.311], [1.8, 9.245, 9.046], [0.245, 6.531, 10.224], [3.278, 3.443, 0.69], [8.356, 5.55, 5.356], [7.148, 8.141, 8.835], [9.179, 3.667, 1.539], [8.789, 9.363, 3.042], [7.442, 5.145, 10.066], [9.247, 7.184, 7.682], [5.98, 2.652, 3.051], [2.44, 2.355, 5.836], [6.014, 0.725, 8.906], [5.349, 8.515, 4.927]], "Si": [[5.794, 8.941, 3.442], [8.3, 8.485, 7.798], [7.974, 0.253, 2.326], [2.343, 1.658, 7.29], [5.545, 6.92, 1.944], [6.046, 8.134, 6.367], [9.924, 7.62, 0.717], [8.448, 3.836, 0.115], [6.167, 3.001, 4.696], [1.629, 8.746, 4.722], [6.937, 5.168, 6.135], [0.296, 2.391, 9.044], [1.726, 5.951, 0.432], [6.526, 1.191, 10.375], [10.059, 2.748, 2.622], [9.975, 9.832, 4.335], [2.687, 7.043, 6.969], [2.41, 3.694, 2.151], [9.818, 0.543, 7.085], [3.068, 3.812, 9.53], [1.269, 10.093, 10.368], [8.388, 7.74, 2.425], [4.579, 5.752, 7.529], [4.127, 10.006, 0.907], [4.827, 10.161, 8.456], [8.95, 3.632, 7.74], [3.465, 2.377, 4.576], [3.274, 7.489, 2.419], [4.04, 7.559, 9.961], [2.022, 0.757, 2.633], [5.228, 1.269, 2.68], [8.837, 1.949, 4.653], [2.195, 9.753, 7.532], [9.291, 10.341, 9.998], [9.768, 4.608, 5.287], [6.388, 4.016, 9.04]]}}, "structure_relaxed_by_dft": {"cubic_cell_side_angstrom": 10.449, "positions_angstrom": {"Al": [[0.854, 6.311, 3.226], [0.446, 5.435, 8.509], [10.191, 6.959, 6.216], [4.155, 5.245, 4.452], [7.097, 6.969, 10.043]], "N": [[1.068, 0.471, 7.101], [5.83, 4.635, 4.982], [9.05, 9.942, 8.275], [5.155, 0.955, 0.993], [1.251, 2.319, 2.276], [2.003, 2.677, 8.63], [8.232, 7.677, 0.741], [3.728, 6.99, 8.377], [9.724, 3.876, 9.394], [2.447, 10.409, 1.115], [4.474, 8.809, 2.237], [7.903, 0.314, 0.565], [9.309, 0.496, 5.429], [7.058, 2.825, 10.128], [1.507, 5.144, 1.922], [4.407, 9.246, 9.873], [8.99, 1.427, 2.96], [6.068, 6.465, 6.908], [10.432, 8.449, 5.182], [6.444, 0.037, 3.138], [2.767, 7.292, 0.725], [3.22, 3.799, 3.671], [2.492, 8.61, 6.265], [3.477, 0.455, 7.739], [10.327, 9.203, 0.375], [0.199, 1.008, 10.031], [2.009, 5.087, 9.483], [9.94, 7.099, 2.382], [9.932, 3.291, 4.263], [4.36, 6.242, 2.883], [7.581, 2.619, 5.421], [10.098, 4.593, 6.949], [3.59, 1.119, 3.336], [9.59, 2.071, 7.757], [3.504, 5.787, 6.156], [2.148, 7.57, 3.619], [6.788, 7.569, 2.934], [7.325, 4.194, 7.608], [4.706, 4.313, 8.7], [1.155, 10.206, 3.78], [5.43, 6.803, 0.282]], "O": [[1.142, 6.676, 7.36], [7.598, 8.612, 6.291], [5.265, 9.122, 7.328], [0.34, 5.811, 4.825], [4.893, 2.175, 5.321], [1.807, 9.232, 9.042], [0.234, 6.517, 10.214], [3.281, 3.448, 0.693], [8.369, 5.557, 5.357], [7.131, 8.149, 8.827], [9.164, 3.689, 1.551], [8.786, 9.358, 3.051], [7.447, 5.153, 10.063], [9.236, 7.179, 7.681], [5.992, 2.645, 3.058], [2.433, 2.355, 5.833], [6.005, 0.741, 8.899], [5.342, 8.504, 4.918]], "Si": [[5.783, 8.932, 3.432], [8.288, 8.484, 7.791], [7.972, 0.254, 2.323], [2.337, 1.653, 7.285], [5.562, 6.862, 1.947], [6.038, 8.127, 6.359], [9.908, 7.607, 0.71], [8.446, 3.842, 0.116], [6.169, 3.008, 4.702], [1.634, 8.74, 4.719], [6.941, 5.172, 6.133], [0.298, 2.385, 9.043], [1.726, 5.947, 0.43], [6.518, 1.193, 10.375], [10.056, 2.756, 2.62], [9.974, 9.829, 4.336], [2.685, 7.037, 6.967], [2.411, 3.698, 2.152], [9.808, 0.545, 7.079], [3.068, 3.808, 9.521], [1.27, 10.083, 10.363], [8.384, 7.74, 2.425], [4.578, 5.743, 7.522], [4.125, 10.002, 0.906], [4.826, 10.157, 8.45], [8.948, 3.625, 7.732], [3.46, 2.38, 4.575], [3.276, 7.494, 2.411], [4.04, 7.552, 9.959], [2.023, 0.759, 2.631], [5.226, 1.267, 2.686], [8.829, 1.948, 4.652], [2.19, 9.743, 7.526], [9.288, 10.33, 9.99], [9.783, 4.608, 5.286], [6.385, 4.016, 9.032]]}}, "run_times": ["melt and quench on the learned potential PET-MAD-S 1.6 (with VASP's single points, to correct its pressure), 6 runs (98 to 100 atoms): 7,780 to 8,192 s each on 4 vCPUs (AMD EPYC).", "r²SCAN+rVV10 relaxation in VASP, 6 runs (98 to 100 atoms): 182 to 319 s each on 16 vCPUs (AMD EPYC, Intel Xeon).", "r²SCAN response to a field in VASP, 4 runs (98 to 100 atoms): 637 to 1,089 s each on 16 vCPUs (AMD EPYC).", "r²SCAN+rVV10 force constants in VASP, 4 runs (98 to 100 atoms): 307 to 546 s each on 16 vCPUs (AMD EPYC, Intel Xeon).", "r²SCAN+rVV10 elastic constants in VASP, 6 runs (98 to 100 atoms): 488 to 797 s each on 16 vCPUs (AMD EPYC, Intel Xeon).", "HSE06 levels in VASP, 4 runs (98 to 100 atoms): 73 to 151 s each on 16 vCPUs (AMD EPYC, Intel Xeon).", "r²SCAN optical spectrum in VASP, 4 runs (98 to 100 atoms): 421 to 556 s each on 16 vCPUs (AMD EPYC)."]}